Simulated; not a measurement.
{"formula": "NiRhIr", "space_group": "C2/m", "property": "magnetocrystalline anisotropy and orbital moments", "method": {"name": "r²SCAN with spin–orbit coupling, by second variation with a local stand-in for r²SCAN's exchange–correlation kernel in the spins' response", "program": "dft", "known_error": "On 20 ferromagnetic metals in our tests, given their measured structures and orders, it had the measured easy direction for 15 and the anisotropy constant within a factor of two for 10, but another order can reverse its sign."}, "notes": ["Orbital moments are means over a site's atoms, within atomic spheres, in second variation, and positive where parallel to the atom's spin.", "The anisotropy field is 2K/M, the magnetic hardness is √(K/μ₀M²), and the bound on the energy product is for a coercivity as large as that field.", "The finest k-mesh has 14,175 points, with 55 empty bands and a smearing of 0.1 eV.", "The anisotropy is for 0 K, and includes the dipolar energy. We haven't tested the orbital moments against measurements."], "caution": "Some of these results are doubtful; see the notes after them.", "values": {"anisotropy_constant_MJ_per_m3": 1.15, "anisotropy_energy_meV_per_magnetic_atom": 0.14, "easy_axis": "b", "hard_axis": "[1 0 0.21]", "direction_is_clear_of_the_k_point_error": true, "anisotropy_field_T": 9.3, "magnetic_hardness_parameter": 3.89, "bound_on_the_energy_product_kJ_per_m3": 19, "spin_magnetisation_T": 0.31, "orbital_moments_μB": {"spins along b": {"Ni": 0.028, "Rh": 0.031, "Ir": -0.004}, "spins along [0.13 0 1]": {"Ni": 0.045, "Rh": 0.035, "Ir": -0.006}}}, "structure": {"cell": {"a": 8.442, "b": 3.729, "c": 5.224, "beta": 109}, "sites": [["Ni", "4i", 0.169, 0, 0.0798], ["Rh", "4i", 0.4989, 0, 0.2439], ["Ir", "4i", 0.167, 0, 0.5829]], "relaxed_in": "r²SCAN", "starting_structure": "a calculated one from the Alexandria database"}, "ground_state": {"method": "r²SCAN", "program": "dft", "energy_above_hull_meV_per_atom": 49, "magnetic_order": "ferromagnetic", "kind_of_order_is_decided_in_this_method": false}, "notes_on_the_results": {"notes": ["Spin–orbit coupling is added to the collinear state by second variation. In r²SCAN the spin moments within atomic spheres are Ni 0.60, Rh 0.32, Ir 0.16 μB. The magnetic atoms are taken to be those of Ni and Rh.", "The easiest direction is b. Spins along [0.13 0 1] cost 0.139 meV per magnetic atom more, and along [1 0 0.21], the hardest, 0.650. The barrier between the first two is K = 1.15 MJ/m³, to within about 0.38 from the k-points and their smearing.", "In meV per magnetic atom, the energy along [0.13 0 1] less that along b is made of +0.139 from spin–orbit coupling in second variation and +0.001 from the dipolar fields of every atom's moment (without a sample's shape). Half the change in each element's spin–orbit energy is Ni +0.014, Rh −0.002, Ir +0.108. That splits what two elements cause together equally between them, and would add up to the first part if second order were exact.", "The DFT code's own check of how the spins respond is poor here, so second variation may be far off a self-consistent result.", "The remaining notes are on the crystal's structure and ground state.", "The magnetic order is undecided, since the lowest states are too close to rank with confidence. DFT often gives a metal weak moments that the real one lacks, so this one's may not be real."]}, "run_times": {"this_property": ["r²SCAN single point with force-theorem magnetic anisotropy, 3 runs (6 atoms, 525 k-points, spin-polarised): from 21 s to 12 min (14,175-point k-mesh for the non-self-consistent bands) on 16 vCPUs, summing to 13 min.", "pymatgen, Ewald sums of magnetic dipoles: 1 s on 4 vCPUs (Intel Xeon).", "Together these used 3.6 vCPU-hours."]}}